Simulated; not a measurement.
{"material": "amorphous SiO₂/largely crystalline HfO₂ with an oxide layer of 75% V and 25% Sn", "family": "dipole layers between amorphous silica and largely crystalline hafnia", "design": {"dopant": "Sn", "codopant": "V", "share": 75}, "added_cations_1e14_per_cm2": {"Sn": 1.81, "V": 5.44}, "method": "Learned potentials made this structure. NEP89 quenched the two films, and PET-MAD relaxed them, and then, with every mass set to 25 u, melted the middle of the stack at 5000 K, held it at 3200 K for 4.5 ps, cooled it to 1400 K in 9 ps and then to 100 K, and relaxed it. r²SCAN at 500 eV (PAW, Γ point, dipole correction) then relaxed it for up to 12 steps, towards 0.12 eV/Å. Atoms tagged 0 stayed where the potentials put them, and those tagged 2 moved as one body. The undoped stacks' and crystalline oxides' values were calculated beforehand in the DFT code, with the same PAW files. A threshold shift is the vacuum step of a blank, which is the same stack with a layer of HfO₂, less this stack's.", "check_against_measurements": "This method missed its check: for six elements, differences between mean shifts were 0.32 V off, where 0.25 was allowed and predicting no change gives 0.44. That supports a large change's direction, and not its size. The other quantities are unchecked. No measured shift was compared for Sn. No measured shift was compared for V.", "limits": "There is no silicon channel, gate metal or fixed charge, and the layer was put at the interface by hand. The potentials have no explicit long-range electrostatics. PET-MAD's energies favour large dipoles more than r²SCAN's do, so it probably exaggerates differences between layers. The slab's free faces can set its gap. The melt's height is fixed by an assumed volume for each oxide, which the added thickness mostly repeats.", "note": "This is one small glass. Its step scatters from glass to glass by 0.6 to 1.2 V, depending on the layer, so only the mean of many is a prediction. A state's shares are as the DFT code divides it among the atoms, and another division would give other shares.", "zero_of_the_shifts": "The blank only adds HfO₂ to HfO₂, which should shift nothing, yet its vacuum step lies 0.26 ± 0.05 V from that of the stack with no layer, for an unknown cause. So the zero of these shifts is unsure by about that much, and those from the blank were mostly more negative than the measured ones. This layer's mean shift is negative from the blank and positive from the stack with no layer, so the calculation doesn't show which way it moves a threshold.", "threshold_shift_of_all_cells_V": {"mean": -0.144, "standard_error": 0.078, "cells": 119, "mean_from_the_stack_with_no_layer": 0.134}, "r2SCAN": {"vacuum_step_hafnia_less_silica_eV": -1.007, "slab_gap_eV": 1.702, "highest_filled_state_shares": {"Si": 0.0, "O": 0.93, "Hf": 0.06, "V": 0.01, "Sn": 0.0}, "lowest_empty_state_shares": {"Si": 0.01, "O": 0.27, "Hf": 0.0, "V": 0.72, "Sn": 0.0}, "threshold_shift_V": -1.015, "largest_force_left_eV_per_angstrom": 0.07, "dopants": {"Sn": {"effective_coordination_number": 5.94, "oxygen_bond_angstrom": 2.078, "share_of_its_oxygens_on_Si": 0.0, "share_of_its_oxygens_on_Hf": 0.73}, "V": {"effective_coordination_number": 3.7, "oxygen_bond_angstrom": 1.711, "share_of_its_oxygens_on_Si": 0.17, "share_of_its_oxygens_on_Hf": 0.52}}, "Si_O_Si_bridges": 46, "oxygens_on_one_Si": 4, "O_O_bonds": 0}, "structure_from_the_learned_potentials": {"cell_angstrom": [10.5, 10.5, 30.0], "elements": "Si O Si O Si O Si Si O O O Si O Si O O O Si O O O O Si O Si O O O O Si O O O O O O Si Si Si Si Si O O O O O Si O O O O O O O O O Si O O O Si Si O O O Si O Si O O Si Si O O Hf Hf O O Hf O Hf O O O O Hf Hf O Hf O Hf O O Hf O O O O O Hf O Hf O O O O Hf O O O O Hf O O Hf O O Hf Hf O O Hf O Hf Hf O Hf O O O Hf O O O Hf O O O O O O Hf Hf O O O V O O O O O Sn V O O V O O O O O V O O O O V V O Sn", "tags": "010100001111110111111101100110010010111010000111100000100001010011010010121221122121122112221112211121211111221211112211122212121221221222121222111111111111111111111111111", "positions_angstrom": [[3.743, 9.258, 7.385], [4.194, 1.162, 10.892], [0.996, 9.025, 6.544], [2.638, 3.45, 10.113], [5.669, 6.847, 7.552], [3.729, 0.395, 7.599], [1.188, 6.043, 6.224], [9.689, 3.949, 5.993], [8.489, 9.164, 12.833], [2.186, 8.254, 12.468], [8.063, 3.834, 12.692], [8.725, 1.227, 9.456], [1.177, 7.522, 10.168], [1.539, 4.277, 10.966], [6.398, 7.084, 8.977], [7.913, 6.512, 13.114], [6.91, 10.236, 18.733], [7.187, 5.194, 12.503], [0.277, 4.585, 10.025], [8.991, 0.013, 10.521], [5.834, 4.997, 13.368], [3.61, 9.704, 15.301], [3.985, 4.706, 6.346], [9.04, 1.37, 12.799], [3.571, 0.564, 14.425], [5.349, 4.508, 5.42], [6.988, 3.467, 7.254], [8.703, 2.545, 10.431], [2.604, 0.3, 13.144], [10.188, 5.199, 8.659], [9.614, 4.097, 7.62], [0.286, 10.054, 12.497], [8.946, 6.193, 8.943], [3.477, 3.138, 6.584], [2.003, 5.664, 11.74], [4.702, 2.614, 8.666], [5.15, 1.785, 12.1], [8.732, 7.65, 12.316], [4.069, 2.667, 10.173], [4.295, 1.884, 7.281], [8.129, 2.408, 11.959], [2.595, 9.152, 6.236], [4.532, 5.652, 7.596], [8.241, 4.316, 5.288], [0.747, 9.041, 8.155], [4.875, 3.321, 11.469], [1.274, 7.128, 11.735], [8.182, 7.748, 10.797], [10.282, 7.135, 12.347], [8.18, 1.117, 6.249], [0.695, 7.567, 5.877], [9.844, 1.242, 8.259], [0.072, 10.287, 6.056], [0.232, 5.026, 5.407], [1.904, 10.015, 10.528], [2.716, 5.594, 5.821], [6.854, 4.629, 6.102], [5.634, 1.477, 6.469], [7.288, 1.22, 8.66], [6.724, 1.588, 11.899], [9.772, 1.103, 6.607], [9.277, 10.409, 12.147], [5.046, 8.304, 7.049], [3.22, 8.6, 8.778], [7.084, 5.406, 10.878], [7.646, 6.562, 9.859], [6.85, 6.189, 6.612], [1.747, 8.832, 9.414], [0.929, 5.877, 7.835], [10.278, 2.436, 5.809], [1.816, 9.822, 12.153], [7.044, 1.832, 7.164], [2.01, 4.088, 16.768], [3.015, 3.076, 22.7], [0.038, 1.481, 19.176], [1.766, 6.568, 24.286], [5.869, 4.822, 24.71], [9.664, 10.115, 18.95], [2.933, 9.974, 20.64], [0.619, 4.818, 24.712], [1.766, 3.07, 24.286], [4.08, 1.358, 21.089], [8.264, 3.069, 22.7], [4.165, 8.263, 20.975], [9.254, 4.761, 21.024], [9.678, 8.318, 23.182], [7.016, 3.07, 24.286], [5.834, 6.646, 19.796], [2.695, 3.096, 20.608], [0.622, 8.318, 24.706], [4.428, 8.322, 23.182], [5.543, 10.072, 22.896], [4.091, 4.741, 21.078], [7.843, 3.739, 17.22], [9.428, 1.371, 21.006], [0.621, 1.32, 24.709], [8.263, 6.573, 22.699], [6.834, 1.272, 20.757], [6.706, 4.63, 20.971], [5.324, 1.395, 19.321], [3.062, 4.823, 24.658], [7.667, 6.449, 20.669], [0.292, 6.566, 22.896], [1.183, 6.399, 18.7], [7.02, 8.495, 20.688], [0.8, 2.777, 14.799], [0.081, 8.274, 19.095], [1.708, 8.358, 20.299], [0.294, 3.07, 22.896], [3.012, 10.069, 22.698], [9.591, 8.54, 21.003], [9.679, 4.818, 23.183], [4.739, 6.008, 15.618], [1.642, 1.01, 20.3], [8.222, 10.088, 20.541], [3.695, 5.792, 18.809], [8.313, 1.324, 24.658], [1.765, 10.068, 24.283], [5.619, 8.512, 19.11], [1.764, 9.16, 17.69], [4.032, 2.997, 19.12], [9.679, 1.321, 23.182], [5.87, 1.32, 24.711], [7.014, 6.571, 24.285], [7.884, 3.013, 20.625], [3.063, 8.32, 24.656], [2.821, 6.488, 20.401], [3.063, 1.322, 24.651], [7.409, 5.292, 18.508], [8.31, 4.821, 24.654], [4.428, 4.821, 23.183], [1.559, 4.986, 20.891], [8.314, 8.321, 24.658], [8.263, 10.072, 22.701], [5.296, 4.742, 19.36], [5.542, 3.071, 22.898], [3.013, 6.571, 22.699], [5.871, 8.323, 24.709], [1.142, 3.202, 19.295], [0.29, 10.069, 22.896], [4.306, 8.156, 17.536], [4.431, 1.32, 23.18], [7.017, 10.07, 24.287], [5.542, 6.572, 22.895], [6.041, 3.782, 15.976], [7.95, 5.637, 16.098], [1.736, 2.507, 16.25], [7.135, 7.788, 17.706], [9.099, 2.99, 18.984], [3.094, 1.669, 15.545], [6.928, 9.965, 15.776], [9.183, 6.724, 19.295], [0.012, 4.85, 19.458], [8.289, 6.62, 17.421], [4.807, 1.312, 13.62], [6.569, 3.042, 18.84], [6.958, 0.493, 16.979], [0.828, 1.512, 17.241], [8.117, 1.805, 16.717], [1.091, 3.452, 12.296], [4.291, 10.14, 19.196], [3.221, 4.096, 14.204], [1.552, 4.089, 13.892], [9.917, 7.47, 17.048], [2.27, 7.215, 15.968], [0.784, 5.411, 14.586], [9.888, 4.774, 17.433], [5.009, 4.643, 14.902], [2.972, 8.629, 16.64], [5.418, 1.182, 17.215], [0.87, 5.97, 16.646]]}, "structure_after_r2SCAN": {"cell_angstrom": [10.5, 10.5, 30.0], "elements": "Si O Si O Si O Si Si O O O Si O Si O O O Si O O O O Si O Si O O O O Si O O O O O O Si Si Si Si Si O O O O O Si O O O O O O O O O Si O O O Si Si O O O Si O Si O O Si Si O O Hf Hf O O Hf O Hf O O O O Hf Hf O Hf O Hf O O Hf O O O O O Hf O Hf O O O O Hf O O O O Hf O O Hf O O Hf Hf O O Hf O Hf Hf O Hf O O O Hf O O O Hf O O O O O O Hf Hf O O O V O O O O O Sn V O O V O O O O O V O O O O V V O Sn", "tags": "010100001111110111111101100110010010111010000111100000100001010011010010121221122121122112221112211121211111221211112211122212121221221222121222111111111111111111111111111", "positions_angstrom": [[3.743, 9.258, 7.385], [4.217, 1.187, 10.845], [0.996, 9.025, 6.544], [2.66, 3.515, 10.004], [5.669, 6.847, 7.552], [3.729, 0.395, 7.599], [1.188, 6.043, 6.224], [9.689, 3.949, 5.993], [8.512, 9.194, 12.828], [2.188, 8.265, 12.445], [8.175, 3.883, 12.665], [8.728, 1.238, 9.451], [1.212, 7.493, 10.153], [1.556, 4.279, 10.902], [6.398, 7.084, 8.977], [7.919, 6.553, 13.092], [6.941, 10.127, 18.367], [7.253, 5.214, 12.478], [0.264, 4.595, 10.023], [8.997, 0.034, 10.523], [5.889, 4.939, 13.285], [3.665, 9.658, 15.106], [3.985, 4.706, 6.346], [9.047, 1.4, 12.789], [3.632, 0.557, 14.31], [5.349, 4.508, 5.42], [6.988, 3.467, 7.254], [8.758, 2.571, 10.399], [2.651, 0.341, 13.037], [10.188, 5.199, 8.659], [9.614, 4.097, 7.62], [0.306, 10.094, 12.494], [8.946, 6.193, 8.943], [3.477, 3.138, 6.584], [1.974, 5.637, 11.754], [4.702, 2.614, 8.666], [5.18, 1.826, 12.037], [8.739, 7.687, 12.295], [4.062, 2.696, 10.151], [4.295, 1.884, 7.281], [8.185, 2.458, 11.927], [2.595, 9.152, 6.236], [4.532, 5.652, 7.596], [8.241, 4.316, 5.288], [0.747, 9.041, 8.155], [4.841, 3.358, 11.444], [1.281, 7.127, 11.728], [8.181, 7.778, 10.78], [10.283, 7.163, 12.312], [8.18, 1.117, 6.249], [0.695, 7.567, 5.877], [9.844, 1.242, 8.259], [0.072, 10.287, 6.056], [0.232, 5.026, 5.407], [1.881, 10.015, 10.495], [2.716, 5.594, 5.821], [6.854, 4.629, 6.102], [5.634, 1.477, 6.469], [7.288, 1.22, 8.66], [6.756, 1.694, 11.825], [9.772, 1.103, 6.607], [9.295, 10.44, 12.148], [5.046, 8.304, 7.049], [3.22, 8.6, 8.778], [7.124, 5.41, 10.86], [7.656, 6.579, 9.852], [6.85, 6.189, 6.612], [1.746, 8.817, 9.405], [0.929, 5.877, 7.835], [10.278, 2.436, 5.809], [1.823, 9.834, 12.118], [7.044, 1.832, 7.164], [1.987, 4.07, 16.523], [3.029, 2.946, 22.342], [0.053, 1.345, 18.879], [1.78, 6.438, 23.929], [5.883, 4.693, 24.352], [9.67, 10.001, 18.603], [2.962, 9.844, 20.288], [0.634, 4.689, 24.355], [1.781, 2.941, 23.929], [4.103, 1.232, 20.725], [8.278, 2.94, 22.343], [4.192, 8.135, 20.613], [9.271, 4.633, 20.664], [9.692, 8.188, 22.824], [7.03, 2.941, 23.929], [5.839, 6.515, 19.444], [2.729, 2.967, 20.26], [0.636, 8.189, 24.349], [4.443, 8.193, 22.824], [5.557, 9.942, 22.539], [4.11, 4.612, 20.715], [7.885, 3.614, 16.935], [9.441, 1.244, 20.663], [0.635, 1.191, 24.352], [8.277, 6.444, 22.342], [6.846, 1.138, 20.413], [6.712, 4.496, 20.622], [5.349, 1.265, 18.963], [3.076, 4.694, 24.301], [7.675, 6.306, 20.309], [0.306, 6.437, 22.539], [1.21, 6.313, 18.393], [7.048, 8.361, 20.326], [0.83, 2.694, 14.59], [0.101, 8.18, 18.792], [1.722, 8.238, 20.0], [0.308, 2.941, 22.538], [3.027, 9.94, 22.341], [9.613, 8.434, 20.656], [9.693, 4.689, 22.826], [4.745, 6.057, 15.43], [1.67, 0.875, 19.952], [8.226, 9.966, 20.19], [3.696, 5.661, 18.462], [8.327, 1.194, 24.3], [1.779, 9.939, 23.926], [5.65, 8.381, 18.765], [1.784, 9.078, 17.438], [4.045, 2.857, 18.757], [9.693, 1.191, 22.825], [5.885, 1.191, 24.354], [7.029, 6.442, 23.928], [7.89, 2.888, 20.282], [3.077, 8.191, 24.299], [2.848, 6.375, 20.064], [3.077, 1.193, 24.294], [7.463, 5.177, 18.218], [8.324, 4.692, 24.297], [4.443, 4.692, 22.825], [1.586, 4.861, 20.548], [8.328, 8.192, 24.301], [8.277, 9.942, 22.343], [5.302, 4.619, 18.992], [5.556, 2.941, 22.54], [3.028, 6.441, 22.342], [5.886, 8.194, 24.352], [1.154, 3.074, 18.972], [0.304, 9.94, 22.539], [4.271, 8.005, 17.259], [4.445, 1.191, 22.823], [7.031, 9.941, 23.93], [5.556, 6.443, 22.538], [5.947, 3.774, 15.893], [7.974, 5.492, 15.798], [1.738, 2.458, 16.059], [7.16, 7.658, 17.373], [9.11, 2.843, 18.631], [3.136, 1.654, 15.417], [6.94, 9.83, 15.412], [9.215, 6.619, 18.964], [0.054, 4.741, 19.136], [8.329, 6.495, 17.106], [4.88, 1.306, 13.544], [6.592, 2.907, 18.507], [6.978, 0.371, 16.606], [0.797, 1.399, 16.936], [8.096, 1.71, 16.315], [1.17, 3.331, 12.156], [4.331, 10.009, 18.848], [3.239, 4.107, 14.059], [1.575, 4.041, 13.732], [9.931, 7.383, 16.717], [2.244, 7.172, 15.636], [0.712, 5.337, 14.36], [9.905, 4.694, 17.148], [4.991, 4.656, 14.78], [2.971, 8.546, 16.366], [5.431, 1.026, 16.844], [0.882, 5.918, 16.369]]}, "run_times": ["melt and quench of 2 cells with the learned potential PET-MAD, 64 runs (171 atoms): 2,137 to 6,844 s each on 4 vCPUs (AMD EPYC, Intel Xeon).", "r²SCAN relaxation, 128 runs (171 atoms): 112 to 1,856 s each on 16 vCPUs (AMD EPYC, Intel Xeon).", "HSE06 single point, 4 runs (171 atoms): 634 to 1,281 s each on 16 vCPUs (AMD EPYC, Intel Xeon)."]}